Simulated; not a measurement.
{"formula": "Ba3GdRu2O9", "space_group": "P6_3/mmc", "property": "refractive index and optical absorption", "method": {"name": "r²SCAN by independent particles, moved to HSE06's gap, without excitons, local fields, phonons or spin–orbit coupling", "program": "dft", "known_error": "We have no test on magnets, and in our tests on 54 other crystals with direct gaps over 1.2 eV, it missed the refractive index measured below the gap by 3% on average."}, "notes": ["The onsets share the error of HSE06's gap. In our one test on a magnet of a 4d or 5d metal HSE06's gap was about 2 eV wider than the measured one, and in 44 magnetic insulators of 3d metals it missed by 0.7 eV on average.", "The remaining notes are on the crystal's structure and ground state.", "r²SCAN can choose the wrong magnetic order, or give one to a crystal that really has none."], "caution": "Some of these results are doubtful; see the notes after them.", "values": {"refractive_index_at_long_wavelengths": 2.44, "electronic_permittivity": 5.93, "refractive_index_at_589_nm": 2.56, "refractive_index_at_589_nm_by_polarisation": {"across c": 2.29, "along c": 3.03}, "birefringence_at_long_wavelengths": 0.332, "birefringence_at_589_nm": 0.784, "abbe_number": null, "onset_of_direct_absorption_at_1_per_μm_eV": 1.6, "onset_above_band_gap_eV": 0.17, "onset_of_direct_absorption_at_10_per_μm_eV": 1.89, "direct_absorption_at_589_nm_per_μm": 6.7, "efficiency_of_an_ideal_solar_cell_0.5_μm_thick_by_direct_absorption_percent": 25.4}, "structure": {"cell": {"a": 5.931, "c": 14.608}, "sites": [["Ba", "2b", 0, 0, 0.25], ["Ba", "4f", "1/3", "2/3", 0.1007], ["Gd", "2a", 0, 0, 0], ["Ru", "4f", "1/3", "2/3", 0.6626], ["O", "6h", 0.5111, 0.0222, 0.25], ["O", "12k", 0.1764, 0.3528, 0.5904]], "relaxed_in": "r²SCAN", "starting_structure": "a measured one from the Crystallography Open Database"}, "ground_state": {"method": "r²SCAN", "program": "dft", "energy_above_hull_meV_per_atom": 0, "magnetic_order": "antiferromagnetic"}, "notes_on_the_results": {"notes": ["Every transition is moved up by 0.95 eV, which makes the least direct gap 1.55 eV, as in HSE06. The band gap in HSE06 is 1.42 eV, and without phonons nothing is absorbed between the two.", "The transition across r²SCAN's least direct gap is forbidden or nearly so: its Kane energy 2|p|²/m is under 0.01 eV. The first transition at that point whose mean Kane energy is 1 eV or more lies 2.91 eV higher.", "Some polarisation reaches 1 per μm at 1.59 eV, and at 1.69 eV all of them do, a spread of 0.10 eV. By axis, it is first reached at 1.65 eV across c and 1.59 eV along c.", "Up to 9 eV, the mean ε₂, smoothed by 0.1 eV, has 5 peaks, of which the lowest in energy and the most prominent are 2.4 at 1.9 eV, 5.2 at 2.6 eV, 6.5 at 6.5 eV and 6.5 at 8.1 eV.", "Light of 589 nm lies above the direct gap, so the index there is the real part of a complex one, which we haven't tested and which can change fast with the wavelength. The mean index rises by 0.5403 from 656 to 486 nm, for an Abbe number of 2.9, which doesn't count, since the crystal absorbs at or near those wavelengths.", "Sunlight (AM1.5G) offers 31.9 mA/cm² above the band gap of 1.42 eV, of which a film 500 nm thick on a mirror, with no reflection at its front, absorbs 24.6 by direct transitions. With only the radiative loss of a perfect absorber with that gap, a film's efficiency would be 25.4%. That is as uncertain as the absorption near the edge.", "The shift exceeds the gap that it corrects, so the strength of the absorption near the edge is uncertain. Where that absorption is strong, the index is uncertain too, even at long wavelengths. In a magnet one shift for all transitions is crude, and those within an ion's own shell, which colour many such crystals, are missing. r²SCAN misplaces the f levels of Gd, so the transitions from or to them are unreliable.", "The order of its spins splits polarisations that the given structure makes alike, so the spread of the onsets is unsure, and the birefringence may owe something to that order.", "HSE06 can hold up moments and open a false gap in a compound of a 4d or 5d metal that is really a metal, as many ruthenates and molybdates are.", "The remaining notes are on the crystal's structure and ground state.", "Without a U, the gap in r²SCAN of a compound with moments on an open d shell can be several times too narrow.", "The ground state leaves out spin–orbit coupling, which is strong on Ru, and can change or remove the moments, and with them the order and any gap."]}, "run_times": {"this_property": ["HSE06 single point with band energies (60 atoms, 6 k-points, bands at 7 k-points, spin-polarised): 4.1 min on 32 vCPUs (Intel Xeon).", "r²SCAN single point with independent-particle optics (60 atoms, 72 k-points, 602 bands, k·p interpolation between the k-points, spin-polarised): 7.5 min on 16 vCPUs (AMD EPYC).", "r²SCAN single point with independent-particle optics, with its SCF unconverged (60 atoms, 72 k-points, 1 k-point for the optics, 225 empty bands, spin-polarised): 28 min on 16 vCPUs (AMD EPYC).", "r²SCAN single point with independent-particle optics (60 atoms, 72 k-points, 1 k-point for the optics, 225 empty bands, spin-polarised): 9.0 min on 16 vCPUs (AMD EPYC).", "Together these used 14 vCPU-hours."]}}